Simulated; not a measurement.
{"formula": "NiPtCuAl", "space_group": "F-43m", "property": "Bader charges", "method": {"name": "r²SCAN, with Bader's analysis of the density", "program": "our DFT code", "known_error": "In our tests on over 100 crystals, our DFT code's and VASP's mean charges of an element differed by 0.01 e in the median, and by about 0.3 e at most, in perchlorates, where our DFT code's match a calculation with all the electrons."}, "notes": ["A Bader charge is not an oxidation state: in a salt it's usually smaller, and in an alloy it also counts how the atoms share the space.", "Our own script averages the atoms' charges, and gives any maximum of the density on a bond between two like atoms of a non-metal or metalloid to those atoms.", "Electrons between the atoms, as in an electride, count as an atom's unless the density has a maximum there.", "The values leave out spin–orbit coupling."], "caution": "The crystal's structure or ground state is in some doubt; see the notes after the results.", "values": {"mean_charges_e": {"Ni": -0.34, "Pt": -1.91, "Cu": 0.19, "Al": 2.07}, "mean_basin_volumes_Å3": {"Ni": 12.9, "Pt": 22.0, "Cu": 10.5, "Al": 5.2}}, "structure": {"cell": {"a": 5.869}, "sites": [["Ni", "4a", 0, 0, 0], ["Pt", "4b", 0.5, 0.5, 0.5], ["Cu", "4c", 0.25, 0.25, 0.25], ["Al", "4d", 0.75, 0.75, 0.75]], "relaxed_in": "r²SCAN", "starting_structure": "a calculated one from the Open Quantum Materials Database"}, "ground_state": {"method": "r²SCAN", "program": "our DFT code", "energy_above_hull_meV_per_atom": 33, "magnetic_order": "ferromagnetic", "kind_of_order_is_decided_in_this_method": false}, "notes_on_the_results": {"notes": ["The remaining notes are on the crystal's structure and ground state.", "The magnetic order is undecided, since the lowest states are too close to rank with confidence. DFT often gives a metal weak moments that the real one lacks, so this one's may not be real."]}, "run_times": {"this_property": ["Our DFT code, r²SCAN single point with Bader charges (4 atoms, 16×16×16 k-mesh, spin-polarised): 59 s on 4 vCPUs (AMD EPYC)."]}}